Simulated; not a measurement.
{"formula": "Sr2Ca3Sb4", "space_group": "P2_1/c", "property": "spin–orbit splittings at the band edges", "method": {"name": "r²SCAN with spin–orbit coupling", "program": "dft", "known_error": "In our tests on 11 semiconductors with no atom heavier than tellurium, r²SCAN's split-off energies were typically 5% under the measured ones (in Carrier and Wei, arXiv:cond-mat/0403409), while its gaps are usually too narrow, and its spin splittings have had only one test against measurement (Sakano et al., arXiv:1205.3005)."}, "notes": ["The bands, and so the gap, were made self-consistent with spin–orbit coupling, with no atom moved.", "The crystal has an inversion, which with time reversal keeps every level twofold, so no band's spins are split.", "Coordinates of k are in the reciprocal axes of the conventional cell."], "caution": "The crystal's structure or ground state is in some doubt; see the notes after the results.", "values": {"r²SCAN_gap_without_the_coupling_eV": 0.31, "r²SCAN_gap_with_the_coupling_eV": 0.29, "valence_top_at": "near k = (0, 0.01, 0.36)", "conduction_bottom_at": "near k = (0.25, 0.39, −0.14)", "valence_spin_splitting_meV": 0, "valence_spin_splitting_coefficient_α_eV_Å": 0, "conduction_spin_splitting_meV": 0, "conduction_spin_splitting_coefficient_α_eV_Å": 0}, "structure": {"cell": {"a": 8.905, "b": 8.387, "c": 8.32, "beta": 112.99}, "sites": [["Sr", "4e", 0.3175, 0.186, 0.4519], ["Ca", "2a", 0, 0, 0], ["Ca", "4e", 0.277, 0.6522, 0.2826], ["Sb", "4e", 0.0053, 0.1234, 0.623], ["Sb", "4e", 0.4012, 0.5405, 0.6766]], "relaxed_in": "r²SCAN+rVV10", "starting_structure": "a guess, made by putting other elements into another crystal's structure, and relaxing or resizing it with learned potentials"}, "ground_state": {"method": "r²SCAN+rVV10", "program": "dft", "energy_above_hull_meV_per_atom": 0, "magnetic_order": "none"}, "notes_on_the_results": {"notes": ["Without the coupling, neither edge is a threefold level that lies clear of the other bands, so no split-off energy is given.", "The remaining notes are on the crystal's structure and ground state.", "In r²SCAN+rVV10, a gap as narrow as this crystal's is often half the real one, or less."]}, "run_times": {"this_property": ["r²SCAN single point (18 atoms, 16 k-points): 17 s on 4 vCPUs (AMD EPYC).", "r²SCAN single point (18 atoms, 72 k-points): 12 s on 16 vCPUs (AMD EPYC).", "r²SCAN single point with band energies, 6 runs (18 atoms, 40 k-points): from 12 s (bands at 17 k-points) to 36 s (bands at 114 k-points) on 16 vCPUs (AMD EPYC), summing to 1.9 min.", "r²SCAN+SOC single point with band energies (18 atoms, 36 k-points, with a search for the band edges over many further k-points): 42 s on 16 vCPUs (AMD EPYC).", "Together these used 46 vCPU-minutes."]}}